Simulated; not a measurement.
{"formula": "RbCdFe2Br8", "space_group": "C2/m", "property": "a calculation that gave no result", "of": {"calculation": "a sum over the Fermi surface"}, "method": {"name": "a sum over the Fermi surface, for the crystal as relaxed in r²SCAN+U+rVV10 (U = 2.5 eV on Fe)", "program": "dft"}, "notes": ["The remaining notes are on the crystal's structure and ground state.", "r²SCAN+U+rVV10 can choose the wrong magnetic order, or give one to a crystal that really has none."], "caution": "The crystal's structure or ground state is in some doubt; see the notes after the results.", "structure": {"cell": {"a": 10.877, "b": 7.553, "c": 9.698, "beta": 100.12}, "sites": [["Rb", "2a", 0, 0, 0], ["Cd", "2c", 0, 0, 0.5], ["Fe", "4i", 0.3949, 0, 0.7184], ["Br", "4i", 0.2519, 0, 0.4985], ["Br", "4i", 0.3163, 0, 0.9302], ["Br", "8j", 0.0359, 0.2505, 0.7133]], "relaxed_in": "r²SCAN+U+rVV10 (U = 2.5 eV on Fe)", "starting_structure": "a calculated one from the Alexandria database"}, "ground_state": {"method": "r²SCAN+U+rVV10", "program": "dft", "energy_above_hull_meV_per_atom": 94, "magnetic_order": "ferromagnetic", "kind_of_order_is_decided_in_this_method": false}, "notes_on_the_results": {"notes": ["The sums over the Fermi surface didn't settle. Its pockets are too small for the densest k-meshes that were used.", "The remaining notes are on the crystal's structure and ground state.", "The magnetic order is undecided, since the lowest states are too close to rank with confidence.", "The ground state's Fermi level lies about 0.2 eV above a gap of about 0.7 eV, with 1 electron between them for every 12 atoms, and about 0.2 eV below a gap of about 1.3 eV, with 1 hole between them for every 12 atoms.", "The crystal comes out as a metal with its U, which suits insulators: a U favours moments, and an order of charges or orbitals that would open a gap can be missed."]}, "run_times": {"this_calculation": ["r²SCAN+U+rVV10 single point with band energies, 23 runs (12 atoms, 256 k-points, spin-polarised): from 43 s (bands at 531 k-points) to 2.8 min (bands at 599 k-points) on 16 vCPUs, summing to 39 min.", "BoltzTraP2, band interpolation and Boltzmann transport, 5 runs (12 atoms, 2 bands): from 2 s (56 irreducible k-points) to 42 s (2,993 irreducible k-points) on 4 vCPUs (AMD EPYC), summing to 55 s.", "BoltzTraP2, band interpolation and Boltzmann transport (12 atoms, 2 bands, 9,042 irreducible k-points): 3.0 min on 32 vCPUs (AMD EPYC).", "Together these used 12 vCPU-hours."]}}